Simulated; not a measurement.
{"formula": "VRhIrGa", "space_group": "I-4m2", "property": "electric field gradients and quadrupole couplings", "method": {"name": "r²SCAN", "program": "dft", "known_error": "These runs use the DFT code's usual PAW data, as the ground state did."}, "notes": ["The gradients are for atoms at rest. Vzz is the tensor's principal value of largest size. A coupling is the size of eQVzz/h, for the isotope's tabulated quadrupole moment Q (Stone, IAEA, INDC(NDS)-0833, 2021).", "Spin–orbit coupling is left out, which can move the gradients at and beside Ir. In our tests it moved some heavy elements' by next to nothing, and Bi's in Bi₂Se₃ by over half.", "The remaining notes are on the crystal's structure and ground state.", "r²SCAN can give a metal moments that are too large, or that the real one lacks, and can choose the wrong order."], "caution": "Some of these results are doubtful; see the notes after them.", "values": {"sites": {"V": {"Vzz_1e21_V_per_m2": 4.37, "asymmetry": 0.01, "isotope": "51V", "quadrupole_coupling_size_MHz": 5.49, "highest_NQR_line_MHz": 1.18}, "Rh": {"Vzz_1e21_V_per_m2": 3.13, "asymmetry": 0.0}, "Ir": {"Vzz_1e21_V_per_m2": 8.06, "asymmetry": 0.03, "Vzz_axis": "at 44° to its shortest bond (to V)", "isotope": "191Ir", "quadrupole_coupling_size_MHz": 159, "highest_NQR_line_MHz": 79.5}, "Ga": {"Vzz_1e21_V_per_m2": 0.98, "asymmetry": 0.37, "isotope": "69Ga", "quadrupole_coupling_size_MHz": 4.03, "highest_NQR_line_MHz": 2.06}}}, "structure": {"cell": {"a": 3.961, "c": 6.984}, "sites": [["V", "2a", 0, 0, 0], ["Rh", "2c", 0, 0.5, 0.25], ["Ir", "2d", 0, 0.5, 0.75], ["Ga", "2b", 0, 0, 0.5]], "relaxed_in": "r²SCAN", "starting_structure": "a calculated one from the Alexandria database"}, "ground_state": {"method": "r²SCAN", "program": "dft", "energy_above_hull_meV_per_atom": 68, "magnetic_order": "ferromagnetic"}, "notes_on_the_results": {"notes": ["Among the atoms of Ir, Vzz lies along 2 different directions.", "By Löwdin's projections in the DFT code, Ir's d orbitals hold 8.02 electrons, and dxy + dx²−y² − (dxz + dyz)/2 − dz² is −0.03, with z along the axis of Vzz. These counts move charge from anions to cations, so they compare only between sites with like neighbours, and to about 0.03 electron. A positive imbalance makes Vzz more positive, but uneven p orbitals, which aren't counted, often outweigh it.", "The gradient at Ir is less sure than the known error says.", "At V, Rh and Ga, a coarser mesh of k-points may change the gradient by up to a quarter, or by 0.04 × 10²¹ V/m² where it is small.", "The gradients are those of the magnetic state, whose order, uneven filling of the orbitals or slight distortion can give a site a gradient or an asymmetry that the structure's symmetry forbids. Where it makes a site's atoms differ, the largest is given. Vzz runs from −0.43 to +4.37 at V and from +0.93 to +0.98 at Ga. An NQR line leaves out the hyperfine field of that order, which would split it."]}, "run_times": {"this_property": ["r²SCAN single point with electric field gradients (8 atoms, 3,600 k-points, spin-polarised): 98 s on 16 vCPUs (Intel Xeon).", "r²SCAN single point with electric field gradients on a coarser k-mesh as a check (8 atoms, 1,764 k-points, spin-polarised): 93 s on 16 vCPUs (Intel Xeon).", "r²SCAN single point (8 atoms, 2,304 k-points, spin-polarised): 2.1 min on 16 vCPUs (AMD EPYC).", "Together these used 85 vCPU-minutes."]}}